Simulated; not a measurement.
{"formula": "Ti2Ga2Al", "space_group": "P4/m", "property": "relaxed structure and formation energy", "method": {"name": "r²SCAN", "program": "dft", "known_error": "On alloys and other crystals with few anions or none in our tests, it missed measured formation enthalpies by 0.05 eV per atom and volumes by 1.5% on average. Its competing phases and elements may have used one too. Put on one zero, their energies agreed within 0.13 meV per atom in nine of ten, but about one magnetic run in fifty ended in another state."}, "notes": ["A learned potential took the relaxation's first steps, and DFT finished it. No distortion of lower symmetry was looked for, except any that an order of spins or orbitals brings, so the crystal may be unstable against one.", "The hull is built from a list of measured and predicted phases of these elements, in the same method. Most of those were relaxed by a learned potential and then loosely by DFT, which in a few left the potential's cell as it was.", "In our tests the cohesive energies of 22 transition metals missed by 0.4 eV per atom on average, and a compound carries its elements' errors in proportion.", "The states at the Fermi level are averaged over about 0.1 eV.", "A label such as Al1 counts that element's sites, in the structure's order.", "The formation energy is relative to ω-Ti (lower in r²SCAN than its usual form), α-Ga and fcc Al.", "Our list of phases has no other structure of this formula, so none was compared."], "values": {"formation_energy_eV_per_atom": -0.493, "energy_above_hull_meV_per_atom": 8, "cohesive_energy_eV_per_atom": 4.22, "band_gap_eV": 0.0, "states_at_fermi_level_per_eV_per_atom": 0.55, "unenhanced_sommerfeld_coefficient_mJ_per_K2_per_mol_of_atoms": 1.3, "density_g_per_cm3": 5.6, "volume_Å3_per_atom": 15.54, "magnetic_order": "none", "dimensions_of_bonding": 3, "is_polar": false, "nearest_neighbours_Å": {"Ti–Al": 2.66, "Ga–Ga": 2.67, "Ga–Al": 2.73}, "neighbours": {"Ti": "3 Al (1 at 2.66 and 2 at 2.85 Å), 6 Ga (2 at 2.72, 2 at 2.77 and 2 at 2.83 Å) and 3 Ti (1 at 2.89 and 2 at 2.90 Å) [cuboctahedron]", "Ga": "3 Ga (1 at 2.67 and 2 at 2.93 Å), 6 Ti (2 at 2.72, 2 at 2.77 and 2 at 2.83 Å) and 3 Al (1 at 2.73 and 2 at 2.87 Å) [cuboctahedron]", "Al1": "4 Ti at 2.66 Å and 8 Ga at 2.87 Å [cuboctahedron]", "Al2": "4 Ga at 2.73 Å and 8 Ti at 2.85 Å [cuboctahedron]"}, "shortest_distances_of_other_pairs_Å": {"Al–Al": 3.98}, "lowest_mixture_of_other_formulas": [{"formula": "Ti4Ga5Al", "space_group": "P4/m", "share_of_atoms": 0.667, "formation_energy_eV_per_atom": -0.505, "structure_is_from": "OQMD"}, {"formula": "TiAl2", "space_group": "I4_1/amd", "share_of_atoms": 0.2, "formation_energy_eV_per_atom": -0.471, "structure_is_from": "the Materials Project"}, {"formula": "TiGa", "space_group": "P4/mmm", "share_of_atoms": 0.133, "formation_energy_eV_per_atom": -0.527, "structure_is_from": "the Materials Project"}], "energy_above_that_mixture_meV_per_atom": 8}, "structure": {"cell": {"a": 6.25, "c": 3.978}, "sites": [["Ti", "4j", 0.1963, 0.3773, 0], ["Ga", "4k", 0.1052, 0.6857, 0.5], ["Al", "1a", 0, 0, 0], ["Al", "1d", 0.5, 0.5, 0.5]], "relaxed_in": "r²SCAN", "before_relaxation": {"source": "a calculated one from the Open Quantum Materials Database", "space_group": "P4/m", "cell": {"a": 6.277, "c": 3.999}, "sites": [["Ti", "4j", 0.1971, 0.378, 0], ["Ga", "4k", 0.1052, 0.6857, 0.5], ["Al", "1a", 0, 0, 0], ["Al", "1d", 0.5, 0.5, 0.5]]}}, "notes_on_the_results": {"notes": ["The relaxed crystal is itself among the listed phases, one from OQMD.", "No lower state came from starting with parallel or opposed spins."]}, "run_times": {"relaxation_and_ground_state": ["The learned potential PET-MAD, first guess at the structure, which DFT may not use (10 atoms): 15 s on 4 vCPUs (Intel Xeon).", "r²SCAN single point, 6 runs (10 atoms): from 7 s (192 k-points, light settings) to 21 s (576 k-points) on 4 vCPUs (AMD EPYC), summing to 84 s.", "r²SCAN single point, 5 runs (spin-polarised, light settings): from 7 s (20 atoms, 96 k-points) to 13 s (10 atoms, 192 k-points) on 16 vCPUs (AMD EPYC), summing to 46 s.", "r²SCAN relaxation (10 atoms, 250 k-points, 5 steps): 9 s on 16 vCPUs (AMD EPYC).", "r²SCAN single point with band energies (10 atoms, 300 k-points, bands at 218 k-points): 11 s on 16 vCPUs (AMD EPYC).", "Together these used 24 vCPU-minutes."]}}